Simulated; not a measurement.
{"formula": "TiSnGeO6", "space_group": "P-31c", "property": "Bader charges", "method": {"name": "r²SCAN, with Bader's analysis of the density", "program": "our DFT code", "known_error": "In our tests on over 100 crystals, our DFT code's and VASP's mean charges of an element differed by 0.01 e in the median, and by about 0.3 e at most, in perchlorates, where our DFT code's match a calculation with all the electrons."}, "notes": ["A Bader charge is not an oxidation state: in a salt it's usually smaller, and in an alloy it also counts how the atoms share the space.", "Our own script averages the atoms' charges, and gives any maximum of the density on a bond between two like atoms of a non-metal or metalloid to those atoms.", "The values leave out spin–orbit coupling.", "The remaining notes are on the crystal's structure and ground state.", "The gap in r²SCAN is typically 20 to 30% too narrow, by our tests."], "values": {"mean_charges_e": {"Ti": 2.37, "Sn": 2.64, "Ge": 2.57, "O": -1.26}, "mean_basin_volumes_Å3": {"Ti": 6.7, "Sn": 10.1, "Ge": 5.9, "O": 11.9}}, "structure": {"cell": {"a": 4.95, "c": 8.871}, "sites": [["Ti", "2c", "1/3", "2/3", 0.25], ["Sn", "2b", 0, 0, 0], ["Ge", "2d", "2/3", "1/3", 0.25], ["O", "12i", 0.0093, 0.3528, 0.6331]], "relaxed_in": "r²SCAN", "starting_structure": "a calculated one from the Alexandria database"}, "ground_state": {"method": "r²SCAN", "program": "our DFT code", "energy_above_hull_meV_per_atom": 63, "magnetic_order": "none"}, "run_times": {"this_property": ["Our DFT code, r²SCAN single point with Bader charges (18 atoms, 320 k-points): 20 s on 4 vCPUs (AMD EPYC)."]}}